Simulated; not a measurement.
{"formula": "AlVSbO6", "space_group": "P4_2nm", "property": "lattice thermal conductivity", "of": {"temperature_K": 300}, "method": {"name": "the phonons' Boltzmann equation with three-phonon, four-phonon and isotope scattering but none by spins, and wave-like tunnelling between branches, on forces from r²SCAN+U", "program": "The DFT code, phono3py 4.13 and FourPhonon 1.3, with our own scripts for the force constants", "known_error": "In our test of r²SCAN near 300 K on 44 crystals that are bonded in three dimensions, it lay typically 13% above single crystals' measured values and 50% above polycrystals', and one in ten was off by a factor of 2. None of those was a metal or a magnet, or held hydrogen."}, "notes": ["The conductivity is a mean over directions, for the perfect lattice as it is at 0 K, whether or not that survives to this temperature.", "The force constants were fitted to the forces in 78 randomly displaced supercells, with Born charges found by perturbation theory with PBEsol+U, on the crystal as relaxed in that, with a U of 2.4 eV on V.", "The forces are those of the antiferromagnetic state that was calculated, at 0 K. Heat that the spins carry is left out, and so is their scattering of phonons. That scattering would lower the lattice's part, above all where the spins are disordered. In our test at 300 K, MnF₂, MnO and MnTe, and NiO and Fe₂O₃ with a U, came out at 0.7 to 1.4 times their measured conductivities, but Cr₂O₃ at 3.4 times.", "The strongest bonds set the cubic forces' share, which says little of a loosely held atom.", "The carriers' medians are weighted by the heat that each mode carries, and that of the free path needn't be the product of the other two. These medians follow whichever modes still carry the heat, so more scattering can raise them.", "Branches are counted from the lowest at each wavevector.", "The phonons' mesh has 405 wavevectors, and a listed mode's share of the heat is that of all its equivalent wavevectors together. The modes nearest Γ also stand for the longer waves that the mesh misses, so their shares, and those of the lowest frequencies, depend on the mesh.", "Tunnelling between branches is in the conductivity, and is left out of the shares of the heat and of the medians.", "The crystal is taken as perfectly ordered, and any mixing of its elements on one kind of site, as in a solid solution, would usually lower the conductivity, and greatly if their masses differ widely.", "The heat capacity and the diffusivity too are the vibrations' alone.", "Wavevectors q are in the reciprocal axes of the conventional cell.", "The values leave out spin–orbit coupling.", "The remaining notes are on the crystal's structure and ground state.", "r²SCAN+U can choose the wrong magnetic order, or give one to a crystal that really has none.", "A U can give moments to a compound with one d electron that really has none, as it does the metal SrVO₃, and VO₂, whose ions really pair."], "structure": {"cell": {"a": 4.498, "c": 8.955}, "sites": [["Al", "2a", 0, 0, 0], ["V", "2a", 0, 0, 0.3317], ["Sb", "2a", 0, 0, 0.6652], ["O", "4c", 0.1896, 0.1896, 0.1627], ["O", "4c", 0.1985, 0.1985, 0.8369], ["O", "4c", 0.2003, 0.2003, 0.4958]], "relaxed_in": "r²SCAN+U (U = 1 eV on V)", "starting_structure": "a guess, made by putting other elements into another crystal's structure, and relaxing or resizing it with learned potentials"}, "values": {"conductivity_W_per_m_K": 21, "conductivity_by_axis_W_per_m_K": {"a": 20, "b": 20, "c": 23}, "isotopically_pure_conductivity_W_per_m_K": 21, "conductivity_in_100_nm_grains_W_per_m_K": 11, "conductivity_by_axis_within_one_100_nm_grain_W_per_m_K": {"a": 11, "b": 11, "c": 11}, "frequency_below_which_heat_is_carried_in_100_nm_grains_cm-1": {"50%": 134, "90%": 346}, "percent_of_heat_by_the_lowest_three_branches_in_100_nm_grains": 55, "lattice_thermal_diffusivity_mm2_per_s": 7.3, "isochoric_heat_capacity_MJ_per_m3_K": 2.85, "heat_carriers": {"median_free_path_nm": 82, "median_speed_km_per_s": 4.5, "median_lifetime_ps": 19, "percent_of_heat_capacity_that_carries_half_the_heat": 0.73}, "frequency_below_which_heat_is_carried_cm-1": {"50%": 91, "90%": 279}, "percent_of_heat_by_frequency_cm-1": {"0 to 50": 13, "50 to 100": 42, "100 to 150": 20, "150 to 200": 11, "200 to 250": 2, "250 to 300": 3, "300 to 350": 4, "over 350": 5}, "percent_of_heat_by_branch": {"1": 33, "2": 18, "3": 22, "4": 3, "5": 7, "6": 3, "7 to 54": 14}, "modes_that_carry_the_most_heat": [{"branch": 1, "at": "q = (1/9, 0, 0)", "equivalent_wavevectors": 4, "frequency_cm-1": 42, "speed_km_per_s": 5.0, "lifetime_ps": 110, "percent_of_heat": 5.6}, {"branch": 3, "at": "q = (0, 0, 1/5)", "equivalent_wavevectors": 2, "frequency_cm-1": 71, "speed_km_per_s": 9.3, "lifetime_ps": 69, "percent_of_heat": 5.5}, {"branch": 3, "at": "q = (1/9, 0, 1/5)", "equivalent_wavevectors": 8, "frequency_cm-1": 96, "speed_km_per_s": 8.4, "lifetime_ps": 20, "percent_of_heat": 5.0}, {"branch": 3, "at": "q = (1/9, 0, 0)", "equivalent_wavevectors": 4, "frequency_cm-1": 63, "speed_km_per_s": 7.5, "lifetime_ps": 37, "percent_of_heat": 4.5}, {"branch": 1, "at": "q = (1/9, 0, 1/5)", "equivalent_wavevectors": 8, "frequency_cm-1": 51, "speed_km_per_s": 4.5, "lifetime_ps": 52, "percent_of_heat": 3.7}, {"branch": 1, "at": "q = (1/9, 1/9, 1/5)", "equivalent_wavevectors": 8, "frequency_cm-1": 55, "speed_km_per_s": 4.0, "lifetime_ps": 62, "percent_of_heat": 3.2}, {"branch": 1, "at": "q = (1/9, 1/9, 0)", "equivalent_wavevectors": 4, "frequency_cm-1": 40, "speed_km_per_s": 3.4, "lifetime_ps": 140, "percent_of_heat": 2.9}, {"branch": 2, "at": "q = (0, 0, 1/5)", "equivalent_wavevectors": 2, "frequency_cm-1": 38, "speed_km_per_s": 5.0, "lifetime_ps": 110, "percent_of_heat": 2.5}], "heat_capacity_weighted_anharmonic_linewidth_percent_of_frequency": 0.95, "cubic_forces_at_classical_thermal_displacements_percent_of_harmonic": 12, "four_phonon_percent_of_heat_carrying_phonons_scattering": 2, "tunnelling_percent_of_conductivity": 2}, "ground_state": {"method": "r²SCAN+U", "program": "dft", "energy_above_hull_meV_per_atom": 0, "magnetic_order": "antiferromagnetic"}, "notes_on_the_results": {"notes": ["The conductivity would be 2% higher without four-phonon scattering, and unchanged in the relaxation-time approximation.", "Our own correction for the longest sound waves, which phono3py's mesh samples poorly, gives 16% of the conductivity.", "The grains' walls are taken to scatter every phonon. The conductivity in grains includes 0.42 W/(m K) of tunnelling, which was calculated again with the walls' scattering added to the modes' widths. The values by axis within one grain include tunnelling.", "By the fitted force constants, the lowest optical mode at Γ is 132 cm⁻¹, moving the atoms mostly perpendicular to c, with 72% of its kinetic energy on Sb and 19% on V; and the lowest mode of the waves that double the cell, at Z, is 86 cm⁻¹, moving the atoms mostly perpendicular to c, with 51% of its kinetic energy on Sb, 23% on O and 19% on V. A mode can be low because its atoms are heavy, so these shares needn't show which atom is held most loosely.", "A separate calculation of its harmonic spectrum, by frozen waves, found no imaginary mode at its own wavevectors."]}, "run_times": {"this_property": ["Drawing of randomly displaced supercells: 2 s on 4 vCPUs (AMD EPYC).", "r²SCAN+U single point, 82 runs (spin-polarised): from 14 s (54 atoms, 12 k-points) to 2.2 min (90 atoms, 3×3×3 k-mesh) on 16 vCPUs (AMD EPYC), summing to 52 min.", "PBEsol+U single point, 5 runs (18 atoms, spin-polarised): from 10 s (36 k-points, light settings) to 28 s (192 k-points) on 4 vCPUs (AMD EPYC), summing to 83 s.", "PBEsol+U search for the lowest filling of the orbitals, 2 runs (18 atoms, 18 k-points, spin-polarised, light settings): 9 to 29 s each on 4 vCPUs (AMD EPYC).", "PBEsol+U relaxation (18 atoms, 75 k-points, spin-polarised, 5 steps): 12 s on 16 vCPUs (AMD EPYC).", "PBEsol+U single point with band energies, 3 runs (18 atoms, 192 k-points, spin-polarised): from 14 s (bands at 34 k-points) to 23 s (bands at 88 k-points) on 16 vCPUs (AMD EPYC), summing to 54 s.", "PBEsol+U DFPT permittivity and Born charges with their ground state (18 atoms, 72 k-points, further k-points of its own for the field's response, spin-polarised): 34 s on 16 vCPUs (AMD EPYC).", "phono3py and FourPhonon, phonon Boltzmann transport with three-phonon scattering and randomly sampled four-phonon processes, after a fit of force constants to given forces (18 atoms, 405 three-phonon q-points): 3.5 min on 16 vCPUs (AMD EPYC).", "Together these used 15 vCPU-hours."]}}